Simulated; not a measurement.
{"step": "CH3* → CH2* + H*", "face": "HfSi(210)", "about": "Part of a network of reactions for the thermal atomic layer deposition of HfSi on itself. The slab was cut from the crystal at rev-vdW-DF2's lattice (a = 6.878, b = 3.778, c = 5.234 Å), and is 6.0 Å thick, with its lowest 42% of atoms held and Si outermost. In rev-vdW-DF2 it had the lowest surface energy of 39 endings of 9 low-index faces that aren't polar, each in its smallest cell, at chemical potentials midway between those of the film's equilibria with its two neighbouring solids. In rev-vdW-DF2's tests of this slab with Cl, CO and an adatom, a finer k-mesh than the energies' moved an energy of adsorption by up to 0.004 eV (0.2%), a wider cell (where the site was the same) by 0.009 eV (0.5%), and more held layers by 0.07 eV (4.1%), where the percentages are of those energies' mean size.", "method": "Plane-wave PAW DFT in our DFT code. rev-vdW-DF2 made the structures and vibrations, from starts that learned potentials proposed, and r²SCAN+rVV10, optB88-vdW and RPBE are single points on those structures. optB88-vdW is close kin to rev-vdW-DF2, so their agreement shows little, and RPBE has no dispersion, so it binds large fragments too weakly. A star marks what is adsorbed. Each fragment is alone in its cell on a clean face, where a film that grows is crowded and rough. Energies are electronic, with no zero-point energy unless they say so. The slab is Hf24Si24, with its lowest 20 atoms held, in a cell of 1.07 nm² by 22.5 Å, with a dipole correction. Its k-mesh is 2×2 shifted for structures and 3×3 for energies, which are extrapolated from a Gaussian smearing of 0.2 eV. Each energy had a search for lower electronic states. rev-vdW-DF2's also tested for a magnet, and the other methods have spin only where it found one. Wavenumbers are with the slab held still, so by the reduced mass the stretch of a bond to one of its atoms is too low, by up to about half where that atom is much the lighter. Reactants and products are each at their lowest found, and apart, from runs that aren't among those timed here. Atoms count as bonded within 1.22 times the sum of their covalent radii plus 0.1 Å, and hollows of different stacking aren't told apart.", "search": "The learned potential PET-MAD began 18 scans and 40 guesses with the bonds half made, and refined the lowest, which it also tried at 24 other places. Another learned potential climbed from 32 copies of the lowest tops. DFT tried 3 of the lowest paths, and a lower one may exist. Moves between sites and conformers are taken to be faster than the step. One calculator jumped between all these structures, which is the likely cause of any warning on its trajectory's energy.", "known_errors": ["Against 15 barriers of small molecules on Ru, Rh, Ir and NiAl, derived from measurements (three are those of functionals that match molecular beams, one of them RPBE), the mean absolute error was 0.41 eV (46% of the mean size) in rev-vdW-DF2, 0.50 (55%) in r²SCAN+rVV10, 0.35 (39%) in optB88-vdW and 0.16 (18%) in RPBE. On average rev-vdW-DF2 put the 7 from the gas 0.56 eV (77%) too low, the 5 splittings on the surface 0.29 eV (31%) too low and the 3 recombinations 0.28 eV (22%) too high. In rev-vdW-DF2, 29 differences between them of over 0.2 eV (0.87 on average) were 58% off, and 86% had the right sign. So rev-vdW-DF2 missed our pass mark (0.2 eV and 25%, with differences under 50% off and 85% right in sign). RPBE met it. Trends between faces are barely tested. No measured case had a halogen, a precursor or a large ligand, or was on Mo or a silicide.", "A random 162 steps were searched again on PET-MAD alone, about three times as hard and from another seed. In rev-vdW-DF2 its top was over 0.1 eV lower (about 14% of a typical barrier) in 24, and that much higher in 11. Only 10 of the lower ones were converged saddles that lead to the products, and those were at most 0.5 eV lower.", "As a test of the program alone, VASP made r²SCAN+rVV10 single points on the same structures for 1099 steps of smaller fragments without spin. Its barriers differed from our DFT code's by a mean 0.004 eV (0.6% of their mean size), and by at most 0.03."], "outcome": "The top is a saddle that was converged on DFT's forces, with a negative curvature along its mode. DFT relaxations from its two sides gave the structures before and after it. Those could stop at 0.05 eV/Å, so either may be a shelf and no true minimum.", "top_above_the_reactants_eV": {"rev-vdW-DF2": 0.82, "r²SCAN+rVV10": 0.91, "optB88-vdW": 0.85, "RPBE": 0.89, "range": "0.09 eV, 10% of their mean size (0.09 eV without RPBE)"}, "reaction_energy_eV": {"rev-vdW-DF2": -0.16, "r²SCAN+rVV10": -0.17, "optB88-vdW": -0.16, "RPBE": -0.04, "range": "0.13 eV, 98% of their mean size (0.01 eV without RPBE)", "signs": "agree"}, "rates": {"about": "By transition-state theory, at kT/h over the highest in free energy of the top and the two sides, with no tunnelling, diffusion or count of equivalent paths. Where two fragments meet, a constant is per site, and is to be multiplied by both coverages. The adsorbate's atoms vibrate harmonically on a rigid slab, with imaginary modes and those under 50 cm⁻¹ raised to that, which understates the entropy of what is loosely bound.", "°C": [200, 300, 400], "forward": {"rev-vdW-DF2_zero_point_change_to_the_top_eV": -0.16, "rev-vdW-DF2_prefactor_over_the_top_at_300_°C_per_s": "6.8e+12", "log10_rate_constant_per_s": {"rev-vdW-DF2": [5.8, 7.1, 8.0], "r²SCAN+rVV10": [4.8, 6.3, 7.3], "optB88-vdW": [5.5, 6.8, 7.8], "RPBE": [5.0, 6.4, 7.4], "range": [1.0, 0.8, 0.7], "range_without_RPBE": [1.0, 0.8, 0.7]}}, "backward": {"rev-vdW-DF2_zero_point_change_to_the_top_eV": -0.02, "rev-vdW-DF2_prefactor_over_the_top_at_300_°C_per_s": "9.2e+12", "log10_rate_constant_per_s": {"rev-vdW-DF2": [2.7, 4.5, 5.8], "r²SCAN+rVV10": [1.7, 3.7, 5.1], "optB88-vdW": [2.4, 4.3, 5.6], "RPBE": [3.2, 4.9, 6.1], "range": [1.5, 1.2, 1.0], "range_without_RPBE": [1.0, 0.8, 0.7]}}}, "in_rev-vdW-DF2": {"apart": {"CH3*": "C to 2 Hf and 1 Si; H to 1 Hf (×2)", "CH2*": "C to 2 Hf and 1 Si", "H*": "H to 2 Hf"}, "along_the_path": {"before": {"eV_against_the_top_on_the_structures_mesh": -0.81, "parting_C1–H2_Å": 1.13, "bonded": "C to 2 Hf and 1 Si; H to 1 Hf (×2)"}, "top": {"eV_against_the_top_on_the_structures_mesh": 0.0, "parting_C1–H2_Å": 1.71, "bonded": "C to 2 Hf and 1 Si; H to 1 Hf (×2)"}, "after": {"eV_against_the_top_on_the_structures_mesh": -0.95, "parting_C1–H2_Å": 2.97, "bonded": "C to 2 Hf and 1 Si; H to 2 Hf; H to 1 Hf"}}, "at_the_top": {"bonds_to_the_slab_Å": {"C1–Si(s)": [2.05], "C1–Hf(s)": [2.34, 2.53], "H2–Hf(s)": [1.94], "H3–Hf(s)": [2.26]}, "own_bonds_Å": {"C1–H3": 1.13, "C1–H4": 1.1}, "bader_charge_e": -1.1, "bader_charges_e": {"C1": -0.91, "H2": -0.22, "H3": -0.04, "H4": 0.07}, "work_function_eV": {"clean": 4.4, "with_it": 4.15}, "d_band_centre_of_the_bonded_atoms_when_clean_eV": 1.42, "largest_move_of_a_slab_atom_Å": 0.15, "wavenumbers_cm-1": "1067i 251 275 448 479 599 789 866 1381 1469 2680 3005", "structure_Å": "C1 0.00 0.00 1.06; H2 0.40 -1.65 0.92; H3 -1.01 -0.23 1.51; H4 0.61 0.22 1.94; Hf(s) 0.96 -1.02 -0.82; Hf(s) -2.02 0.36 -0.43; Si(s) 0.26 1.74 0.01"}}, "run_times": ["a search for a fragment's poses with the learned potential PET-MAD (52 atoms): 67 s on 16 vCPUs (AMD EPYC).", "a search for a step's saddles with the learned potential PET-MAD (52 atoms): 503 s on 16 vCPUs (AMD EPYC).", "rev-vdW-DF2 search for a saddle and its ends in our DFT code, with the learned potential PET-MAD choosing the steps (52 atoms): 642 s on 16 vCPUs (AMD EPYC).", "rev-vdW-DF2 relaxation of a slab in our DFT code (48 atoms): 69 s on 16 vCPUs (Intel Xeon).", "rev-vdW-DF2 single point on a slab in our DFT code, with a search for lower electronic states, 3 runs (48 to 52 atoms): 25 to 451 s each on 16 vCPUs (Intel Xeon).", "r²SCAN+rVV10 single point on a slab in our DFT code, with a search for lower electronic states, 2 runs (48 to 52 atoms): 90 to 163 s each on 16 vCPUs (AMD EPYC).", "optB88-vdW single point on a slab in our DFT code, with a search for lower electronic states, 2 runs (48 to 52 atoms): 49 to 50 s each on 16 vCPUs (AMD EPYC, Intel Xeon).", "RPBE single point on a slab in our DFT code, with a search for lower electronic states, 2 runs (48 to 52 atoms): 24 to 62 s each on 16 vCPUs (AMD EPYC, Intel Xeon).", "searches for saddles and their ends with a learned potential, and not DFT (52 atoms): 18 s on one shared H100.", "rev-vdW-DF2 force constants of an adsorbate by finite differences in our DFT code (52 atoms): 467 s on 16 vCPUs (Intel Xeon)."]}